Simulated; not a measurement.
{"subject": "Diffusion of one Zr adatom at an A step (with a square microfacet) of Ti(0001)", "series": ["Adatoms at an A step (with a square microfacet) of Ti(0001), in which the adatom changes", "Zr adatoms at an A step (with a square microfacet) of metals' close-packed faces, in which the substrate's metal changes"], "substrate": "The cell has Ti₁₀₈ and one adatom, in 8.70 × 20.62 Å at 90°, and is 25.1 Å high. It was cut from the hcp crystal (a = 2.901 Å in PBEsol, and r²SCAN+rVV10's c/a of 1.580), with close-packed rows along x, and its lowest 54 atoms are held. The slab is the vicinal (1 0 -1 8) face, whose straight steps have no kinks and lie only four or five rows apart. In PBEsol the slab's moments of over 0.3 μB are of both signs. The clean slab was relaxed in each semilocal method, also from one random shake, which found nothing lower by over 0.02 eV. No other reconstruction was tried, whatever the real face does.", "method": {"PBEsol": "Plane-wave PAW in the DFT code, with a cutoff of 420 eV (the middle of a smooth one), 4 × 2 k-points shifted off Γ, Gaussian smearing of 0.15 eV extrapolated to zero, and a dipole correction. Spin is collinear, with a free moment. Each site and saddle is converged to 0.03 eV/Å on DFT's own forces, and each saddle's DFT curvature along its path is negative or nearly zero, unless a doubt says otherwise. Forces had an SCF tolerance of 1e-6 eV an atom, which is looser than the default. Each energy had the default, and the program's search for lower electronic states. In a magnetic slab that search keeps the order of the slab's moments.", "r²SCAN+rVV10": "Converged in the same way at its own lattice constant (+0.9%), with a cutoff of 450 eV. Its points began at PBEsol's, and it had no search of its own for other sites or paths.", "RPBE": "Converged in the same way at its own lattice constant (+2.3%), with a cutoff of 420 eV. Its points began at PBEsol's, and it had no search of its own for other sites or paths.", "search": "The learned potential PET-MAD-S v1.6.0 and then PET-OMat-S v1.0.0, corrected to this case's 29 PBEsol points, proposed the structures. From 20 unlike places it found 3 sites and traced 2 paths between sites, and 2 exchanges with one surface atom, of which DFT followed the lowest if it came within about 0.6 eV of the hops. Every energy here is DFT's, but which sites a saddle joins, and the stability of each point in other directions, rest on that corrected potential.", "left_out": "The energies have no zero-point or thermal part, and no spin–orbit coupling. The cell is neutral, and the surface has no defects but those named."}, "known_errors": ["Against 5 measured barriers along steps, r²SCAN+rVV10's median error is 35% (0.27 eV), and against 10 measured Ehrlich–Schwoebel barriers it is 0.15 eV (120% of their mean size), with 0.68 eV the worst. PBEsol's are 39% and 136%, and RPBE's 30% and 98%. Always guessing the median measured value would err by 18% and 0.05 eV (44%), so both miss our marks. It was noticed afterwards that one measured descent probably counts from a trap at the step's brink. Counted so, r²SCAN+rVV10's median error falls to 0.10 eV (85%), which still misses. Real steps have kinks, at which descent can be easier. On flat faces, mostly of metals, r²SCAN+rVV10's barriers have a median error of 26% against 87 measurements, which misses our mark of 20%.", "Against 26 measured adsorption energies of metal atoms, nearly all on metals, r²SCAN+rVV10's median error is 26% (0.53 eV; always guessing the measured median gives 15%), and it binds too strongly in 21. That misses our mark of 10%.", "A harder search from other starts, begun on another potential, was made for 7 random cases of this sort (1 slower one had not ended, and may do worse). It changed none of 27 barriers by over 0.03 eV, and 1 more had a value in only one of the searches. Rearranged structures are only met by chance, and it met one over 0.1 eV below the usual search's lowest in none of those cases.", "In 4 random cases at steps, one more layer with a finer k-mesh and more vacuum changed barriers by a mean of 0.02 eV (4% of their mean size) and at most 0.05 eV, and adsorption energies by a mean of 0.01 eV (1% or less of their mean size) and at most 0.01 eV. It changed one case's Ehrlich–Schwoebel barriers by more, from +0.09 to -0.06 eV by a hop, and from -0.07 to -0.16 by exchange. Wider terraces weren't tried. "], "meanings": "An adsorption energy is from the clean slab and the free atom, and is negative where the atom binds. The terrace's hop runs along the step, between the first and second rows behind the edge's own. A barrier for descending counts from the lowest site at the brink, or from the terrace's if the brink has none. An Ehrlich–Schwoebel barrier is the descent's saddle less that of the terrace's hop. In an exchange the adatom takes the place of an atom of the edge, and pushes it out to the step's foot. Exchange on the terrace and along the foot isn't covered, though on some (100) faces it is the terrace's easier move.", "doubts": ["Some of these results are doubtful; see the notes after them."], "energies_eV": {"barrier for hopping along the step's foot": {"PBEsol": 0.348, "r²SCAN+rVV10": 0.516, "RPBE": 0.401}, "barrier for descending by a hop": {"PBEsol": 1.578, "r²SCAN+rVV10": 1.407, "RPBE": 1.395}, "barrier for descending by exchange": {"PBEsol": 0.597, "r²SCAN+rVV10": 0.644, "RPBE": 0.564}, "adsorption energy at the step's foot": {"PBEsol": -6.647, "r²SCAN+rVV10": -5.807, "RPBE": -5.479}}, "not_found": ["PBEsol has no barrier for hopping on the terrace, as its search found no stable site or no path for that."], "agreement_between_methods": ["The barrier for hopping along the step's foot spans 0.168 eV among these 3 methods, or 40% of their mean size.", "The adsorption energy at the step's foot spans 1.168 eV among these 3 methods, or 20% of their mean size.", "Of descent by a hop and descent by exchange, descent by exchange is lower in PBEsol, r²SCAN+rVV10 and RPBE.", "They agree on the sign of each energy that more than one of them gives."], "rates_per_second": {"about": "At 25, 100, 250 and 400 °C, for crossing one copy of that saddle from the site that its barrier counts from, by transition-state theory with no tunnelling or recrossing. Every method takes PBEsol's prefactors, which treat the adatom alone, on a held slab, as a quantum harmonic oscillator. The prefactors haven't been checked against measurements, and an error of 0.1 eV in a barrier changes a rate 49-fold at 25 °C and 5.6-fold at 400 °C.", "hopping along the step's foot": {"prefactor": "2.3e12, 2.3e12, 2.3e12, 2.3e12 (from vibrations of 2.3, 2.6 and 5.0 THz at the site, and 2.9 and 4.6 THz across the saddle)", "PBEsol": "3.1e6, 4.6e7, 1.0e9, 5.8e9", "r²SCAN+rVV10": "4.4e3, 2.5e5, 2.5e7, 3.2e8", "RPBE": "3.9e5, 8.9e6, 3.2e8, 2.3e9", "fastest_over_slowest": "6.9e2, 1.9e2, 42, 18"}, "descending by a hop": {"prefactor": "1.4e12, 1.4e12, 1.4e12, 1.4e12 (from vibrations of 1.4, 1.6 and 5.0 THz at the site, and 1.6 and 4.7 THz across the saddle)", "PBEsol": "3.0e-15, 6.9e-10, 8.9e-4, 2.2e0", "r²SCAN+rVV10": "2.3e-12, 1.4e-7, 3.9e-2, 4.1e1", "RPBE": "3.7e-12, 2.0e-7, 5.1e-2, 5.1e1", "fastest_over_slowest": "1.2e3, 3.0e2, 58, 23"}, "descending by exchange": {"prefactor": "2.3e12, 2.3e12, 2.3e12, 2.3e12 (assumed to be that for hopping along the step's foot, so these rates may be tenfold off or more)", "PBEsol": "1.9e2, 2.0e4, 4.1e6, 7.9e7", "r²SCAN+rVV10": "3.0e1, 4.7e3, 1.5e6, 3.5e7", "RPBE": "6.8e2, 5.6e4, 8.6e6, 1.4e8", "fastest_over_slowest": "23, 12, 5.9, 4"}}, "sites_and_saddles_in_PBEsol": {"site at the brink": {"nearest_neighbours_A": "1 Ti at 2.38", "distance_beyond_the_edge's_row_A": -2.25, "height_over_the_edge's_row_A": 1.93, "most_displaced_atom_of_the_slab": "Ti, by 0.54 Å", "adatom's_Hirshfeld_moment_muB_along_the_top_layer's": 0.02, "change_in_the_work_function_eV": -0.22, "atoms_around_the_adatom_A": "Zr 0.00 0.00 0.00; Ti 0.00 0.29 -2.36; Ti 1.33 2.45 -1.28; Ti -1.33 2.45 -1.28; Ti 2.75 0.19 -1.74; Ti -2.75 0.19 -1.74; Ti 1.43 -2.18 -2.28; Ti -1.43 -2.18 -2.28"}, "saddle of the descent by a hop": {"nearest_neighbours_A": "1 Ti at 2.31", "distance_beyond_the_edge's_row_A": 0.86, "height_over_the_edge's_row_A": 1.43, "most_displaced_atom_of_the_slab": "Ti, by 0.65 Å", "adatom's_Hirshfeld_moment_muB_along_the_top_layer's": 0.69, "change_in_the_work_function_eV": -0.22, "adatom's_rough_share_of_the_motion_along_the_path": 0.91, "atoms_around_the_adatom_A": "Zr 0.00 0.00 0.00; Ti 0.00 -0.66 -2.21; Ti 2.73 -0.40 -1.52; Ti -2.73 -0.40 -1.52; Ti 0.00 1.87 -3.03; Ti 1.53 -2.82 -1.93; Ti -1.53 -2.82 -1.93"}, "saddle of the descent by exchange": {"nearest_neighbours_A": "1 Ti at 2.61, 1 Ti at 2.71, 1 Ti at 2.74", "distance_beyond_the_edge's_row_A": -0.84, "height_over_the_edge's_row_A": 1.61, "most_displaced_atom_of_the_slab": "Ti, by 1.03 Å, with its neighbours 1 Ti at 2.36, 1 Zr at 2.61, 1 Ti at 2.81 Å", "adatom's_Hirshfeld_moment_muB_along_the_top_layer's": 0.18, "change_in_the_work_function_eV": -0.22, "adatom's_rough_share_of_the_motion_along_the_path": 0.35, "atoms_around_the_adatom_A": "Zr 0.00 0.00 0.00; Ti -0.14 2.18 -1.43; Ti -1.35 -1.16 -2.04; Ti 1.47 -1.15 -2.01; Ti -2.74 1.09 -1.22; Ti 2.77 1.11 -1.23; Ti 1.44 0.97 -3.57; Ti -1.40 0.97 -3.62"}, "site at the step's foot": {"nearest_neighbours_A": "1 Ti at 2.66, 2 Ti at 2.80, 2 Ti at 3.07", "distance_beyond_the_edge's_row_A": 2.93, "height_over_the_edge's_row_A": -0.04, "most_displaced_atom_of_the_slab": "Ti, by 0.23 Å", "adatom's_Hirshfeld_moment_muB_along_the_top_layer's": 0.01, "change_in_the_work_function_eV": -0.12, "atoms_around_the_adatom_A": "Zr 0.00 0.00 0.00; Ti 0.00 1.79 -1.96; Ti -1.42 -0.65 -2.33; Ti 1.42 -0.66 -2.33; Ti -1.40 -2.66 -0.62; Ti 1.40 -2.66 -0.62; Ti 2.84 1.74 -1.64; Ti -2.84 1.74 -1.64"}, "saddle along the step's foot": {"nearest_neighbours_A": "1 Ti at 2.61, 1 Ti at 2.84, 2 Ti at 2.88", "distance_beyond_the_edge's_row_A": 2.93, "height_over_the_edge's_row_A": -0.08, "most_displaced_atom_of_the_slab": "Ti, by 0.23 Å", "adatom's_Hirshfeld_moment_muB_along_the_top_layer's": 0.04, "change_in_the_work_function_eV": -0.08, "adatom's_rough_share_of_the_motion_along_the_path": 0.9, "atoms_around_the_adatom_A": "Zr 0.00 0.00 0.00; Ti 0.00 -0.77 -2.49; Ti 0.00 -2.75 -0.72; Ti -1.38 1.79 -1.79; Ti 1.38 1.79 -1.79; Ti 2.75 -0.67 -2.12; Ti -2.76 -0.67 -2.13; Ti -2.83 -2.82 -0.49; Ti 2.83 -2.82 -0.49"}}, "clean_surface": {"work_function_eV": {"PBEsol": 4.03, "r²SCAN+rVV10": 3.87, "RPBE": 3.72}, "largest_Hirshfeld_moment_of_an_atom_muB": {"PBEsol": 0.54, "r²SCAN+rVV10": 1.8, "RPBE": 1.23}}, "free_atom": {"moment_muB": {"PBEsol": 4.0, "r²SCAN+rVV10": 4.0, "RPBE": 2.0}, "note": "Each is that method's lowest state, while the real atom has 2 unpaired electrons (by ASE's table)."}, "notes_on_the_results": {"doubts": ["For the site at the brink, saddle of the descent by a hop and saddle along the step's foot, the program warned in PBEsol that it couldn't confirm the electronic state as the lowest."]}, "run_times": ["r²SCAN+rVV10 relaxation of a bulk metal in the DFT code (2 atoms): 12 s on 8 vCPUs (AMD EPYC).", "r²SCAN+rVV10 relaxation of a clean slab (108 atoms): 258 s on one H100.", "PBEsol relaxation of a bulk metal in the DFT code (2 atoms): 9 s on 8 vCPUs (AMD EPYC).", "PBEsol relaxation of a clean slab (108 atoms): 36 s on one H100.", "PBEsol relaxation of a clean slab (108 atoms): 3,318 s on 16 vCPUs (Intel Xeon 6975P-C).", "search for sites and paths on the learned potential PET-MAD-S v1.6.0 (109 atoms): 539 s on 8 vCPUs (AMD EPYC).", "PBEsol single points that steer the search in the DFT code, 8 runs (109 atoms): 87 to 210 s each on one H100.", "search for sites and paths on the learned potential PET-OMat-S v1.0.0, corrected to the DFT points so far, 4 runs (109 atoms): 129 to 262 s each on 8 vCPUs (AMD EPYC, Intel Xeon).", "PBEsol points that settle a minimum, and its search for lower states, in the DFT code, 2 runs (109 atoms): 146 to 155 s each on one H100.", "PBEsol points that settle a saddle, and its search for lower states, in the DFT code, 3 runs (109 atoms): 166 to 212 s each on one H100.", "PBEsol single point of a clean slab, with the search for lower states, in the DFT code (108 atoms): 70 s on one H100.", "PBEsol states of a free atom in the DFT code (1 atoms): 100 s on 8 vCPUs (AMD EPYC).", "PBEsol single points for the adatom's vibrations in the DFT code, 4 runs (109 atoms): 65 to 86 s each on one H100.", "r²SCAN+rVV10 single point of a clean slab, with the search for lower states, in the DFT code (108 atoms): 91 s on one H100.", "r²SCAN+rVV10 states of a free atom in the DFT code (1 atoms): 291 s on 8 vCPUs (AMD EPYC).", "r²SCAN+rVV10 points that settle a minimum, and its search for lower states, in the DFT code, 2 runs (109 atoms): 156 to 177 s each on one H100.", "r²SCAN+rVV10 points that settle a saddle, and its search for lower states, in the DFT code, 3 runs (109 atoms): 177 to 524 s each on one H100.", "RPBE relaxation of a bulk metal in the DFT code (2 atoms): 9 s on 8 vCPUs (AMD EPYC).", "RPBE relaxation of a clean slab, 2 runs (108 atoms): 24 to 63 s each on one H100.", "RPBE single point of a clean slab, with the search for lower states, in the DFT code (108 atoms): 40 s on one H100.", "RPBE states of a free atom in the DFT code (1 atoms): 22 s on 8 vCPUs (AMD EPYC).", "RPBE points that settle a minimum, and its search for lower states, in the DFT code, 2 runs (109 atoms): 77 to 79 s each on one H100.", "RPBE points that settle a saddle, and its search for lower states, in the DFT code, 3 runs (109 atoms): 94 to 190 s each on one H100."]}